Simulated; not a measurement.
{"material": "amorphous Zr₆₂Hf₃₈ oxynitride with 38% N", "nominal_atomic_percent": {"Hf": 14.18, "N": 23.82, "O": 38.87, "Zr": 23.13}, "how_its_cells_were_made": "The learned potential PET-MAD-S 1.6 cooled 6 melts of about 101 atoms (starting temperature 4300 to 4500 K) at 98 to 850 K/ps, with its pressure corrected to DFT's, to 45% of their starting temperature, and then to 300 K in a few ps. VASP, in r²SCAN+rVV10 without spin, then relaxed each glass's atoms and volume at 0 K. Springs kept the hot anions from pairing. So fast a quench leaves more disorder than a real glass has, and the composition may really crystallise or unmix.", "cell": "Number 4 of 6. One cell's values scatter about the glass's.", "atoms_in_the_cell": {"Hf": 14, "N": 24, "O": 38, "Zr": 23}, "structure": {"method": "A learned potential's quench, last relaxed in r²SCAN+rVV10 by our DFT code.", "cubic_cell_side_angstrom": 10.854, "positions_angstrom": {"Hf": [[3.81, 10.22, 5.11], [5.36, 5.0, 0.53], [2.62, 4.26, 2.49], [0.7, 8.2, 0.38], [1.76, 10.13, 8.0], [10.72, 3.1, 1.39], [4.78, 1.44, 7.64], [2.66, 2.03, 10.51], [3.77, 7.63, 6.92], [10.42, 6.31, 2.79], [0.15, 3.84, 4.91], [1.88, 2.28, 6.84], [8.45, 5.72, 10.73], [3.09, 6.75, 10.15]], "N": [[9.67, 7.51, 1.1], [1.06, 6.58, 9.97], [6.89, 6.28, 1.24], [9.11, 10.35, 1.48], [3.07, 8.34, 0.57], [0.4, 2.2, 10.4], [3.26, 8.6, 8.66], [4.75, 5.76, 9.52], [8.83, 1.75, 7.16], [6.29, 0.72, 6.53], [0.16, 9.42, 6.86], [8.49, 1.73, 10.01], [0.59, 4.42, 2.92], [8.35, 9.83, 7.06], [6.34, 0.77, 1.52], [8.52, 9.95, 9.75], [8.94, 3.85, 4.99], [5.08, 8.97, 6.14], [6.96, 2.26, 4.0], [9.9, 6.86, 7.22], [1.04, 7.75, 2.5], [3.03, 0.49, 6.75], [1.95, 2.4, 1.69], [3.36, 5.62, 1.15]], "O": [[6.25, 5.12, 4.14], [0.41, 3.8, 7.31], [10.03, 7.99, 4.28], [3.02, 2.7, 8.52], [9.38, 4.68, 1.41], [4.76, 5.87, 6.65], [2.41, 3.65, 5.41], [4.48, 2.97, 0.09], [0.5, 1.03, 7.88], [8.87, 10.56, 4.43], [9.3, 2.2, 2.41], [3.06, 5.84, 3.94], [3.53, 1.13, 3.91], [7.46, 4.81, 7.0], [3.29, 9.54, 3.16], [6.19, 2.64, 8.6], [5.81, 9.06, 0.26], [5.13, 3.25, 6.45], [8.58, 5.97, 3.55], [1.87, 6.53, 7.05], [2.59, 0.24, 9.63], [7.23, 8.97, 2.57], [5.73, 10.62, 3.96], [3.74, 0.25, 1.07], [7.4, 7.57, 5.23], [0.81, 10.23, 1.22], [4.34, 3.64, 3.24], [8.26, 7.35, 9.61], [6.97, 4.44, 10.07], [10.8, 5.83, 5.03], [4.97, 7.79, 3.05], [5.5, 0.39, 9.31], [6.52, 3.42, 1.58], [2.52, 8.66, 5.66], [0.8, 10.6, 3.91], [9.72, 4.64, 9.37], [0.26, 9.47, 9.58], [0.38, 1.87, 5.39]], "Zr": [[7.58, 0.45, 8.33], [10.05, 0.29, 6.1], [4.1, 9.77, 10.16], [6.54, 2.19, 10.73], [4.32, 4.65, 5.07], [0.62, 7.7, 5.78], [9.95, 2.7, 8.77], [6.92, 9.63, 5.57], [10.41, 9.44, 2.94], [7.93, 8.72, 0.48], [2.17, 0.42, 2.51], [6.78, 7.0, 3.22], [7.89, 3.99, 3.09], [8.62, 5.98, 5.73], [3.04, 7.41, 2.51], [5.22, 9.69, 2.13], [10.03, 0.21, 10.68], [9.44, 8.67, 8.32], [5.26, 1.87, 2.96], [0.37, 5.69, 8.24], [5.79, 4.64, 8.16], [7.98, 0.6, 2.8], [7.36, 2.75, 6.03]]}}, "density": {"method": "The volume that VASP's r²SCAN+rVV10 gave after the learned potential's quench.", "known_error": "It was 4% from the measured density (root mean square) in 45 oxide glasses and dense films.", "g_per_cm3": 7.19}, "thermal_conductivity": {"method": "Calculated by the harmonic theory of Allen and Feldman, in r²SCAN+rVV10 without spin, by our plane-wave PAW DFT code. That relaxed the cell's atoms again at its volume, to 0.003 eV/Å, and found its force constants by perturbation theory, at 500 eV and Γ. They were interpolated to 4×4×4 wavevectors, with the long-ranged forces of the Born charges. A mode's diffusivity sums its couplings to the others by the heat flux, and we gave that sum's delta function a Gaussian's standard deviation of 1.1 meV, which is four spacings of the lower half of the modes. The modes have Bose–Einstein statistics, and the structure is frozen at every temperature. Anharmonicity, the long free paths of sound waves, any electrons' heat and a film's interfaces are left out.", "known_error": "It usually reads low, and it failed its check on films. For about 55 bulk oxide glasses at room temperature, it gave a median 0.8 of the measured value, and 0.65 to 1.1 for eight in ten. About a quarter of those were measured as diffusivities, which we multiplied by our own heat capacities. For 19 oxide and nitride films the median was 0.8 too, but that range was 0.5 to 1.6, and it predicted the changes between one laboratory's films no better than assuming none. In–Zn and In–Ga–Zn oxides read 0.45 to 0.75, and no oxide of Hf or Zr could be checked. Other temperatures are nearly unchecked, and the cold values can be much lower still, as Si₃N₄'s was at 100 K.", "cautions": ["Some of these results are doubtful; see the notes after them."], "at_300_k_w_per_m_k": 0.947, "along_x_y_and_z_at_300_k_w_per_m_k": [0.942, 0.949, 0.95], "by_temperature_w_per_m_k": {"100 K": 0.46, "150 K": 0.645, "200 K": 0.781, "250 K": 0.878, "300 K": 0.947, "400 K": 1.03, "500 K": 1.08, "600 K": 1.11}, "notes_on_the_results": {"cautions": ["In this cell, some interpolated modes away from Γ are imaginary, and are left out."]}}, "dielectric_response": {"method": "Perturbation theory in r²SCAN+rVV10 by our DFT code, on a shifted 2×2×2 mesh, with the ions' part from the harmonic modes at Γ. One soft mode can dominate that part in a cell.", "known_error": "These weren't themselves checked against measurements. In 356 oxide cells both constants were a median 2% above those of a method in VASP, whose static constant erred by about 25% against measured oxides. That one was 1.6 to 1.8 times too high for five of nine films with much La or Zr, and only 0.4 to 0.6 of the four highest measured constants, those of Nb₂O₅, SrTa₂O₆, LaLuO₃ and a bismuth borate.", "electronic_dielectric_constant": 5.93, "static_dielectric_constant": 30.5, "mean_born_charges_e": {"Hf": 4.89, "N": -3.36, "O": -2.79, "Zr": 5.15}}, "notes_on_the_results": {"remarks": ["3 of the 6 melts showed Bragg peaks at first, and ended amorphous only when cooled again, faster."]}, "run_times": ["r²SCAN+rVV10 relaxation, perturbation theory with a field and Allen–Feldman sums in our DFT code (99 atoms): 731 s on 16 vCPUs (AMD EPYC)."]}